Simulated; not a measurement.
{"material": "amorphous SiO₂/largely crystalline HfO₂ with an oxide layer of 75% Ca and 25% Nb", "family": "dipole layers between amorphous silica and largely crystalline hafnia", "design": {"dopant": "Nb", "codopant": "Ca", "share": 75}, "added_cations_1e14_per_cm2": {"Ca": 5.44, "Nb": 1.81}, "method": "Learned potentials made this structure. NEP89 quenched the two films, and PET-MAD relaxed them, and then, with every mass set to 25 u, melted the middle of the stack at 5000 K, held it at 3200 K for 4.5 ps, cooled it to 1400 K in 9 ps and then to 100 K, and relaxed it. r²SCAN at 500 eV (PAW, Γ point, dipole correction) then relaxed it for up to 12 steps, towards 0.12 eV/Å. Atoms tagged 0 stayed where the potentials put them, and those tagged 2 moved as one body. The undoped stacks' and crystalline oxides' values were calculated beforehand in the DFT code, with the same PAW files. A threshold shift is the vacuum step of a blank, which is the same stack with a layer of HfO₂, less this stack's.", "check_against_measurements": "This method missed its check: for six elements, differences between mean shifts were 0.32 V off, where 0.25 was allowed and predicting no change gives 0.44. That supports a large change's direction, and not its size. The other quantities are unchecked. No measured shift was compared for Ca. No measured shift was compared for Nb.", "limits": "There is no silicon channel, gate metal or fixed charge, and the layer was put at the interface by hand. The potentials have no explicit long-range electrostatics. PET-MAD's energies favour large dipoles more than r²SCAN's do, so it probably exaggerates differences between layers. The slab's free faces can set its gap. The melt's height is fixed by an assumed volume for each oxide, which the added thickness mostly repeats.", "note": "This is one small glass. Its step scatters from glass to glass by 0.6 to 1.2 V, depending on the layer, so only the mean of many is a prediction. A state's shares are as the DFT code divides it among the atoms, and another division would give other shares.", "zero_of_the_shifts": "The blank only adds HfO₂ to HfO₂, which should shift nothing, yet its vacuum step lies 0.26 ± 0.05 V from that of the stack with no layer, for an unknown cause. So the zero of these shifts is unsure by about that much, and those from the blank were mostly more negative than the measured ones.", "threshold_shift_of_all_cells_V": {"mean": -0.777, "standard_error": 0.077, "cells": 128, "mean_from_the_stack_with_no_layer": -0.513}, "r2SCAN": {"vacuum_step_hafnia_less_silica_eV": -0.962, "slab_gap_eV": 3.566, "highest_filled_state_shares": {"Si": 0.01, "O": 0.95, "Hf": 0.03, "Ca": 0.01, "Nb": 0.0}, "lowest_empty_state_shares": {"Si": 0.0, "O": 0.33, "Hf": 0.08, "Ca": 0.02, "Nb": 0.57}, "threshold_shift_V": -0.955, "largest_force_left_eV_per_angstrom": 0.537, "dopants": {"Ca": {"effective_coordination_number": 4.8, "oxygen_bond_angstrom": 2.35, "share_of_its_oxygens_on_Si": 0.35, "share_of_its_oxygens_on_Hf": 0.65}, "Nb": {"effective_coordination_number": 4.85, "oxygen_bond_angstrom": 1.936, "share_of_its_oxygens_on_Si": 0.1, "share_of_its_oxygens_on_Hf": 0.8}}, "Si_O_Si_bridges": 44, "oxygens_on_one_Si": 8, "O_O_bonds": 0}, "structure_from_the_learned_potentials": {"cell_angstrom": [10.5, 10.5, 29.0], "elements": "Si Si O O Si O Si O O O O O Si O O O Si O O O O Si O O Si O O O O O Si O O O O O O Si O O Si O O O Si O O O O O O Si O Si O O O Si O Si Si O Si Si Si Si Si O Si O Si O O O O Hf O Hf O O Hf O O Hf Hf Hf O Hf Hf O Hf O O O O O O O O Hf Hf O O O Hf Hf O Hf O O O O O Hf O O Hf Hf O O O Hf O O O O O Hf O O O Hf Hf O O O O Hf Hf Hf O O O O Ca O O O O O O Nb O Ca Ca O O Ca Nb O Ca O Ca", "tags": "1110110010101001010011110011100110001110111001110010000001111010000001102221222211111211211112222121222122122211211222111121112111222122112121211111111111111111111", "positions_angstrom": [[10.474, 6.704, 11.533], [9.433, 3.881, 11.632], [9.729, 7.2, 10.188], [8.092, 8.083, 7.866], [0.056, 2.294, 9.045], [1.492, 7.207, 11.683], [3.524, 4.917, 7.892], [3.116, 3.634, 6.948], [1.542, 10.135, 10.427], [4.098, 6.416, 5.4], [4.31, 3.6, 11.992], [0.769, 2.7, 5.971], [0.914, 0.073, 11.87], [2.774, 8.664, 6.37], [2.64, 6.227, 7.533], [7.78, 1.459, 9.786], [5.498, 5.743, 6.032], [10.164, 3.003, 10.447], [1.29, 6.825, 5.444], [4.812, 10.078, 5.964], [3.416, 8.357, 10.31], [4.279, 4.686, 10.828], [9.656, 7.337, 12.833], [5.927, 9.811, 10.575], [6.309, 0.128, 6.158], [5.06, 5.32, 7.539], [3.898, 6.106, 11.524], [10.49, 5.115, 11.79], [3.372, 4.527, 9.461], [6.863, 2.955, 7.602], [2.055, 2.389, 6.927], [5.351, 1.833, 9.639], [3.78, 0.462, 11.017], [10.346, 6.828, 7.785], [1.585, 2.335, 8.485], [8.13, 5.674, 8.88], [1.451, 1.385, 12.644], [8.964, 0.376, 10.143], [5.873, 1.412, 12.34], [6.619, 6.899, 5.976], [8.326, 8.069, 13.572], [10.094, 0.729, 9.04], [6.86, 7.194, 10.476], [3.594, 10.123, 8.399], [2.75, 7.057, 6.139], [8.005, 4.716, 11.306], [5.782, 4.843, 10.174], [8.356, 9.385, 10.132], [6.418, 1.572, 5.399], [9.166, 7.465, 5.544], [9.774, 0.422, 11.58], [3.431, 10.082, 6.793], [10.021, 4.987, 6.034], [7.791, 7.989, 6.259], [2.642, 0.963, 6.429], [6.151, 4.342, 5.425], [6.517, 0.387, 7.743], [3.112, 7.487, 11.656], [0.883, 9.458, 13.026], [3.092, 9.899, 9.961], [5.386, 0.816, 10.952], [9.66, 3.036, 7.954], [7.172, 5.605, 10.196], [9.029, 7.041, 8.706], [10.364, 6.546, 6.174], [6.956, 3.012, 5.968], [6.589, 1.735, 8.629], [8.534, 3.008, 5.572], [9.867, 3.431, 6.379], [9.009, 3.022, 12.912], [7.076, 8.741, 10.905], [7.341, 9.453, 5.706], [5.948, 7.452, 23.595], [8.34, 9.201, 21.588], [3.14, 0.451, 23.542], [6.074, 3.292, 16.829], [5.619, 2.202, 21.784], [9.757, 0.448, 22.073], [5.947, 0.452, 23.595], [3.091, 9.202, 21.585], [8.383, 5.828, 16.005], [1.468, 2.048, 18.27], [9.43, 3.996, 20.001], [3.139, 2.397, 19.481], [0.396, 3.891, 18.452], [7.092, 9.201, 23.172], [1.735, 3.992, 19.91], [8.131, 2.267, 19.519], [4.506, 7.452, 22.068], [8.949, 9.31, 14.38], [2.909, 9.0, 19.518], [1.792, 5.126, 17.634], [10.216, 0.672, 16.187], [5.619, 5.701, 21.783], [3.09, 2.203, 21.586], [0.698, 0.448, 23.598], [3.09, 5.705, 21.586], [4.202, 9.206, 17.996], [8.388, 3.952, 23.547], [8.118, 5.74, 19.349], [1.843, 5.699, 23.173], [5.947, 3.953, 23.597], [0.368, 9.2, 21.785], [1.856, 7.313, 19.387], [7.093, 5.701, 23.173], [1.843, 2.199, 23.173], [9.505, 5.406, 17.848], [7.092, 2.2, 23.173], [0.698, 3.95, 23.601], [3.138, 3.951, 23.541], [6.891, 7.405, 19.628], [4.311, 7.42, 19.896], [8.34, 2.202, 21.589], [5.458, 7.456, 18.042], [10.08, 6.959, 15.729], [3.14, 7.452, 23.544], [9.756, 7.449, 22.073], [4.507, 3.952, 22.069], [4.018, 0.484, 19.896], [6.895, 0.587, 19.568], [6.656, 1.38, 16.83], [3.015, 5.616, 19.366], [0.368, 5.699, 21.786], [6.709, 9.217, 17.808], [7.635, 6.928, 14.481], [9.393, 7.428, 19.838], [0.367, 2.2, 21.788], [5.422, 0.375, 18.207], [4.262, 3.972, 19.998], [1.42, 9.89, 18.524], [0.7, 7.449, 23.598], [1.844, 9.198, 23.172], [9.756, 3.949, 22.074], [9.51, 0.496, 19.88], [8.389, 7.452, 23.548], [8.389, 0.45, 23.546], [4.435, 5.704, 17.898], [8.089, 9.115, 19.458], [4.507, 0.453, 22.07], [0.752, 7.92, 14.411], [5.618, 9.202, 21.782], [1.93, 8.987, 15.651], [8.34, 5.703, 21.588], [7.142, 6.333, 17.43], [8.004, 10.094, 16.194], [7.291, 8.668, 12.496], [2.25, 6.722, 14.458], [7.067, 3.835, 18.784], [9.458, 2.332, 18.033], [4.506, 2.221, 17.965], [4.28, 10.36, 14.812], [0.045, 0.574, 17.984], [4.713, 7.557, 15.933], [3.639, 1.69, 13.178], [3.418, 5.404, 15.864], [7.638, 4.023, 15.683], [4.923, 3.652, 15.3], [0.284, 7.502, 17.867], [3.648, 8.677, 14.856], [3.669, 8.34, 12.922], [6.514, 3.439, 13.194], [9.338, 9.4, 17.889], [9.967, 1.162, 13.896]]}, "structure_after_r2SCAN": {"cell_angstrom": [10.5, 10.5, 29.0], "elements": "Si Si O O Si O Si O O O O O Si O O O Si O O O O Si O O Si O O O O O Si O O O O O O Si O O Si O O O Si O O O O O O Si O Si O O O Si O Si Si O Si Si Si Si Si O Si O Si O O O O Hf O Hf O O Hf O O Hf Hf Hf O Hf Hf O Hf O O O O O O O O Hf Hf O O O Hf Hf O Hf O O O O O Hf O O Hf Hf O O O Hf O O O O O Hf O O O Hf Hf O O O O Hf Hf Hf O O O O Ca O O O O O O Nb O Ca Ca O O Ca Nb O Ca O Ca", "tags": "1110110010101001010011110011100110001110111001110010000001111010000001102221222211111211211112222121222122122211211222111121112111222122112121211111111111111111111", "positions_angstrom": [[10.489, 6.762, 11.435], [9.497, 3.989, 11.548], [9.698, 7.283, 10.142], [8.092, 8.083, 7.866], [0.061, 2.295, 9.032], [1.459, 7.339, 11.474], [3.524, 4.917, 7.892], [3.116, 3.634, 6.948], [1.508, 10.12, 10.454], [4.098, 6.416, 5.4], [4.229, 3.645, 11.973], [0.769, 2.7, 5.971], [0.841, 0.071, 11.877], [2.774, 8.664, 6.37], [2.64, 6.227, 7.533], [7.779, 1.514, 9.778], [5.498, 5.743, 6.032], [10.19, 3.01, 10.435], [1.29, 6.825, 5.444], [4.812, 10.078, 5.964], [3.478, 8.422, 10.329], [4.215, 4.774, 10.863], [9.502, 7.25, 12.652], [5.877, 9.882, 10.497], [6.309, 0.128, 6.158], [5.06, 5.32, 7.539], [3.844, 6.185, 11.598], [10.604, 5.168, 11.618], [3.363, 4.606, 9.471], [6.863, 2.955, 7.602], [2.055, 2.389, 6.927], [5.346, 1.887, 9.622], [3.722, 0.539, 10.97], [10.346, 6.828, 7.785], [1.585, 2.335, 8.485], [8.13, 5.674, 8.88], [1.462, 1.342, 12.666], [8.941, 0.42, 10.131], [5.834, 1.435, 12.325], [6.619, 6.899, 5.976], [8.062, 7.716, 13.355], [10.082, 0.735, 9.026], [6.841, 7.247, 10.367], [3.594, 10.123, 8.399], [2.75, 7.057, 6.139], [8.057, 4.777, 11.225], [5.765, 4.9, 10.299], [8.325, 9.44, 10.134], [6.418, 1.572, 5.399], [9.166, 7.465, 5.544], [9.734, 0.551, 11.56], [3.431, 10.082, 6.793], [10.021, 4.987, 6.034], [7.791, 7.989, 6.259], [2.642, 0.963, 6.429], [6.151, 4.342, 5.425], [6.517, 0.387, 7.743], [3.055, 7.581, 11.654], [0.591, 9.464, 13.006], [3.064, 9.934, 9.952], [5.321, 0.866, 10.929], [9.66, 3.036, 7.954], [7.152, 5.658, 10.164], [9.029, 7.041, 8.706], [10.364, 6.546, 6.174], [6.956, 3.012, 5.968], [6.589, 1.735, 8.629], [8.534, 3.008, 5.572], [9.867, 3.431, 6.379], [9.071, 3.247, 12.9], [7.006, 8.798, 10.822], [7.341, 9.453, 5.706], [5.245, 7.166, 23.092], [7.637, 8.915, 21.085], [2.437, 0.165, 23.04], [5.341, 3.211, 16.531], [4.916, 1.916, 21.281], [9.054, 0.162, 21.57], [5.244, 0.166, 23.093], [2.388, 8.917, 21.083], [7.903, 5.52, 15.621], [0.813, 1.746, 17.813], [8.746, 3.692, 19.522], [2.475, 2.08, 18.993], [-0.236, 3.585, 18.028], [6.389, 8.915, 22.67], [1.077, 3.705, 19.475], [7.379, 1.968, 18.986], [3.803, 7.166, 21.566], [8.619, 8.724, 14.471], [2.259, 8.691, 19.03], [1.23, 4.738, 17.164], [9.65, 0.426, 15.765], [4.916, 5.415, 21.28], [2.387, 1.917, 21.083], [-0.005, 0.162, 23.096], [2.387, 5.419, 21.084], [3.533, 8.826, 17.494], [7.685, 3.667, 23.044], [7.483, 5.466, 18.921], [1.141, 5.413, 22.671], [5.244, 3.667, 23.094], [-0.334, 8.914, 21.283], [1.238, 6.988, 18.86], [6.39, 5.415, 22.671], [1.14, 1.913, 22.671], [8.907, 5.102, 17.449], [6.39, 1.915, 22.671], [-0.005, 3.664, 23.099], [2.436, 3.666, 23.039], [6.235, 7.152, 19.183], [3.656, 7.09, 19.404], [7.637, 1.917, 21.086], [4.874, 7.157, 17.626], [9.689, 6.527, 15.401], [2.437, 7.166, 23.042], [9.053, 7.163, 21.571], [3.804, 3.667, 21.566], [3.34, 0.171, 19.341], [6.172, 0.268, 19.046], [6.148, 1.366, 16.616], [2.399, 5.29, 18.86], [-0.335, 5.414, 21.284], [6.048, 8.955, 17.259], [7.304, 6.399, 13.878], [8.715, 7.176, 19.38], [-0.336, 1.914, 21.286], [4.698, 0.099, 17.545], [3.602, 3.66, 19.499], [0.681, 9.613, 18.265], [-0.003, 7.163, 23.096], [1.142, 8.912, 22.67], [9.053, 3.663, 21.572], [8.788, 0.238, 19.398], [7.686, 7.166, 23.045], [7.686, 0.164, 23.043], [3.937, 5.316, 17.415], [7.356, 8.911, 18.954], [3.804, 0.167, 21.568], [0.236, 7.995, 14.401], [4.915, 8.916, 21.28], [1.494, 8.967, 15.644], [7.637, 5.418, 21.086], [6.62, 6.128, 16.954], [7.329, 10.048, 15.675], [7.136, 8.663, 12.417], [1.814, 6.894, 14.204], [6.384, 3.668, 18.409], [8.802, 2.057, 17.578], [3.805, 1.966, 17.466], [4.114, 10.2, 15.184], [-0.632, 0.294, 17.587], [4.229, 7.221, 15.563], [3.615, 1.838, 13.254], [2.781, 5.24, 15.398], [6.961, 3.798, 15.286], [4.123, 3.411, 15.029], [-0.447, 7.26, 17.561], [3.206, 8.598, 14.874], [3.47, 8.506, 12.932], [6.532, 3.572, 12.881], [8.642, 9.182, 17.408], [10.002, 1.447, 13.803]]}, "run_times": ["melt and quench of 2 cells with the learned potential PET-MAD, 64 runs (163 atoms): 3,437 to 7,328 s each on 4 vCPUs (AMD EPYC).", "r²SCAN relaxation, 128 runs (163 atoms): 124 to 927 s each on 16 vCPUs (AMD EPYC, Intel Xeon).", "HSE06 single point, 4 runs (163 atoms): 582 to 1,084 s each on 16 vCPUs (AMD EPYC, Intel Xeon)."]}